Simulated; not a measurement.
{"material": "amorphous Si₅₄Al₄₆ oxide", "family": "silicate glasses and oxynitrides", "design": {"base": "Si", "second": "Al", "second_percent": 46, "third": null, "third_percent": 0, "fourth": null, "fourth_percent": 0, "nitrogen": 0}, "nominal_atomic_percent": {"Al": 16.61, "O": 63.9, "Si": 19.49}, "method": "One cell of this glass, which learned potentials quenched from the melt and DFT then relaxed. One cell's values scatter about the glass's. Springs kept the hot anions from pairing. So fast a quench leaves more disorder than a real glass has, and the composition may really crystallise or unmix. VASP then calculated the cells in r²SCAN+rVV10 at one k-point, without spin. A cell counts as relaxed if no force is over 0.15 eV/Å. A learned potential proposes how the ions follow a strain or a field, and directions in which it slides are pinned. That can leave one cell's modulus a fifth too high. The moduli are Voigt's averages, an upper bound. Neighbours are counted within 1.32 times the cation's usual distance to its three nearest anions, and their means are over the cations. The mean bond length averages each kind of bond's median. The formation energy is from the elements' crystals and molecules, whose runs had their own cutoff and k-meshes, with no correction. The electrons' responses are plain r²SCAN's. The spectrum is of independent electrons on a finer mesh, with the empty bands raised by HSE06's shift. Tauc's line is fitted where α is 30,000 to 200,000 per cm, and no gap is given where it ends well below the cells' lowest transitions. The index is at 633 nm, from ε∞ in a finite field, with that spectrum's dispersion.", "check_against_measurements": {"summary": "Against measurements on dense films and bulk glasses of oxides and oxynitrides, this method's mean error, and its root-mean-square error in a change, were: density 1% low and 5% (45 cases); Young's modulus 18% low and 21% (29 cases); index 1% high and 3% (34 cases); dielectric constant κ 3% low and 37% (76 cases); Tauc gap 13% low and 23% (31 cases, and 1 with no value). Over amorphous materials of all sorts, they were 1% high and 2% for 50 bond lengths, and 1% high and 13% for 53 coordination numbers. No formation energy or thermal conductivity was compared.", "properties": {"density": {"bar": "met", "least_change_taken_as_resolved": "12%"}, "Young's modulus": {"bar": "missed, with an error in a change of 21% (23% among films), against a bar of 11% and 64% for predicting no change", "least_change_taken_as_resolved": "26%"}, "refractive index": {"bar": "missed, with an error in a change of 4.1% among films, against a bar of 3.5% and 19% for predicting no change", "least_change_taken_as_resolved": "7%"}, "dielectric constant κ": {"bar": "missed, with an error in a change of 37% (45% among films), against a bar of 15% and 90% for predicting no change", "least_change_taken_as_resolved": "45%"}, "Tauc gap": {"bar": "missed, with an error in a change of 23%, against a bar of 9% and 39% for predicting no change", "least_change_taken_as_resolved": "26%"}, "mean bond length": {"bar": "missed, with an error in a change of 2.7% among films, against a bar of 2% and 22% for predicting no change", "least_change_taken_as_resolved": "4%"}, "mean coordination number": {"bar": "missed, with an error in a change of 13% (15% among films), against a bar of 10% and 69% for predicting no change", "least_change_taken_as_resolved": "17%"}}}, "atoms_in_the_cell": {"Al": 16, "O": 62, "Si": 19}, "density_g_per_cm3": 2.599, "youngs_modulus_gpa": 87.691, "mean_coordination": 4.143, "mean_bond_length_angstrom": 1.703, "formation_energy_ev_per_atom": -3.017, "static_dielectric_constant": 5.308, "refractive_index": 1.554, "tauc_gap_ev": 6.309, "bulk_modulus_gpa": 59.863, "shear_modulus_gpa": 34.913, "electronic_dielectric_constant": 2.384, "hse06_gap_between_levels_at_gamma_ev": 5.85, "failures": [], "structure_from_the_learned_potential": {"cubic_cell_side_angstrom": 10.801, "positions_angstrom": {"Al": [[1.706, 6.621, 4.383], [5.264, 5.044, 0.598], [1.698, 3.188, 9.148], [2.536, 3.748, 1.247], [0.294, 7.593, 9.629], [7.173, 3.485, 7.47], [0.368, 10.691, 9.419], [5.722, 9.075, 1.011], [7.285, 7.209, 7.405], [1.605, 0.876, 0.628], [3.019, 0.962, 8.15], [10.24, 3.058, 2.952], [5.136, 3.926, 3.489], [5.767, 7.528, 9.658], [3.103, 9.146, 9.715], [9.396, 7.72, 3.656]], "O": [[1.346, 1.146, 8.641], [3.192, 8.723, 8.004], [8.603, 7.81, 2.177], [5.145, 8.185, 2.3], [3.979, 0.308, 4.037], [8.824, 6.033, 0.168], [9.48, 2.709, 1.441], [3.493, 3.599, 2.83], [6.789, 4.55, 10.775], [10.658, 0.686, 0.179], [10.535, 6.244, 8.731], [1.177, 8.067, 5.296], [9.34, 10.685, 8.597], [1.816, 10.149, 10.474], [9.893, 8.299, 10.708], [3.39, 0.579, 6.564], [7.05, 8.123, 0.183], [5.686, 3.944, 8.327], [10.751, 6.464, 3.849], [2.216, 0.877, 2.202], [5.674, 10.761, 0.749], [3.156, 6.912, 3.472], [5.685, 6.866, 4.423], [0.261, 9.038, 8.553], [9.928, 9.493, 3.978], [6.695, 10.523, 9.06], [1.113, 3.631, 2.585], [5.764, 8.089, 7.923], [3.392, 2.644, 8.602], [2.539, 5.476, 0.969], [8.595, 6.748, 4.862], [9.46, 4.19, 3.989], [5.648, 1.894, 9.814], [8.205, 1.239, 10.49], [5.846, 0.989, 5.71], [7.348, 3.15, 5.78], [4.138, 6.749, 6.464], [5.246, 5.441, 2.336], [6.214, 2.591, 3.522], [2.185, 2.212, 4.562], [7.159, 6.523, 9.066], [4.814, 4.515, 5.081], [8.832, 0.132, 2.0], [6.678, 5.81, 6.576], [2.066, 7.474, 10.069], [4.266, 3.693, 0.084], [0.204, 3.592, 8.353], [2.328, 4.893, 9.257], [4.657, 8.678, 10.424], [4.544, 6.225, 10.229], [10.387, 1.431, 3.662], [8.0, 0.755, 4.449], [1.898, 4.91, 4.809], [4.762, 9.305, 5.852], [10.457, 10.053, 6.331], [1.516, 10.493, 4.451], [8.607, 8.339, 7.368], [1.843, 2.579, 0.09], [10.016, 5.152, 6.391], [3.99, 0.036, 9.339], [7.819, 1.956, 7.987], [8.547, 4.514, 8.568]], "Si": [[9.663, 5.513, 4.84], [4.523, 0.093, 5.555], [0.5, 9.484, 5.078], [5.475, 0.322, 10.001], [8.619, 7.608, 0.608], [4.717, 6.925, 3.138], [4.356, 8.266, 7.025], [9.747, 9.401, 7.61], [4.767, 3.146, 9.368], [9.256, 1.246, 0.871], [9.258, 0.311, 3.559], [2.821, 6.002, 10.275], [7.872, 5.303, 9.895], [2.165, 3.661, 3.874], [10.17, 4.879, 7.985], [2.46, 0.795, 3.777], [6.882, 1.924, 4.852], [7.951, 0.769, 8.979], [5.323, 5.901, 5.684]]}}, "structure_relaxed_by_dft": {"cubic_cell_side_angstrom": 10.773, "positions_angstrom": {"Al": [[1.694, 6.594, 4.39], [5.262, 5.025, 0.606], [1.699, 3.188, 9.118], [2.526, 3.741, 1.252], [0.3, 7.59, 9.595], [7.158, 3.511, 7.437], [0.355, 10.672, 9.389], [5.699, 9.06, 1.017], [7.268, 7.184, 7.385], [1.599, 0.882, 0.619], [3.001, 0.962, 8.119], [10.212, 3.049, 2.942], [5.127, 3.895, 3.482], [5.752, 7.517, 9.637], [3.084, 9.126, 9.688], [9.372, 7.705, 3.647]], "O": [[1.331, 1.15, 8.605], [3.174, 8.696, 7.98], [8.584, 7.81, 2.17], [5.139, 8.149, 2.298], [3.991, 0.303, 4.015], [8.816, 6.031, 0.173], [9.433, 2.709, 1.441], [3.484, 3.58, 2.83], [6.785, 4.534, 10.761], [10.627, 0.701, 0.172], [10.508, 6.241, 8.708], [1.165, 8.029, 5.318], [9.311, 10.664, 8.568], [1.798, 10.122, 10.447], [9.86, 8.308, 10.656], [3.391, 0.573, 6.541], [7.027, 8.111, 0.18], [5.669, 3.955, 8.3], [10.721, 6.45, 3.833], [2.216, 0.88, 2.189], [5.653, 10.747, 0.756], [3.142, 6.89, 3.481], [5.673, 6.824, 4.431], [0.269, 9.024, 8.513], [9.916, 9.463, 3.964], [6.664, 10.498, 9.022], [1.109, 3.619, 2.586], [5.747, 8.062, 7.897], [3.379, 2.642, 8.566], [2.516, 5.469, 0.974], [8.561, 6.735, 4.85], [9.432, 4.175, 3.976], [5.627, 1.898, 9.786], [8.167, 1.23, 10.46], [5.852, 0.971, 5.708], [7.348, 3.149, 5.753], [4.12, 6.705, 6.461], [5.225, 5.415, 2.341], [6.207, 2.56, 3.501], [2.183, 2.192, 4.564], [7.146, 6.515, 9.05], [4.793, 4.47, 5.078], [8.813, 0.118, 1.989], [6.668, 5.762, 6.575], [2.062, 7.468, 10.045], [4.249, 3.689, 0.085], [0.201, 3.585, 8.342], [2.333, 4.894, 9.22], [4.637, 8.666, 10.399], [4.538, 6.213, 10.217], [10.377, 1.422, 3.641], [7.996, 0.737, 4.446], [1.884, 4.89, 4.817], [4.744, 9.259, 5.818], [10.424, 10.05, 6.304], [1.535, 10.439, 4.432], [8.59, 8.309, 7.339], [1.836, 2.584, 0.086], [9.994, 5.147, 6.373], [3.963, 0.043, 9.315], [7.789, 1.974, 7.963], [8.526, 4.513, 8.541]], "Si": [[9.63, 5.498, 4.825], [4.525, 0.082, 5.536], [0.507, 9.453, 5.072], [5.45, 0.326, 9.976], [8.597, 7.61, 0.601], [4.704, 6.894, 3.143], [4.338, 8.233, 7.003], [9.719, 9.383, 7.581], [4.748, 3.149, 9.336], [9.222, 1.244, 0.865], [9.248, 0.3, 3.546], [2.814, 5.994, 10.255], [7.861, 5.294, 9.876], [2.161, 3.644, 3.879], [10.145, 4.875, 7.964], [2.467, 0.785, 3.764], [6.879, 1.91, 4.84], [7.919, 0.776, 8.943], [5.307, 5.853, 5.687]]}}, "run_times": ["melt and quench on the learned potential PET-MAD-S 1.6, 3 runs (97 atoms): 6,291 to 6,544 s each on 4 vCPUs (AMD EPYC).", "r²SCAN+rVV10 relaxation in VASP, 6 runs (97 atoms): 187 to 283 s each on 16 vCPUs (AMD EPYC, Intel Xeon).", "r²SCAN response to a field in VASP, 4 runs (97 atoms): 554 to 899 s each on 16 vCPUs (AMD EPYC, Intel Xeon).", "r²SCAN+rVV10 force constants in VASP, 4 runs (97 atoms): 357 to 645 s each on 16 vCPUs (AMD EPYC, Intel Xeon).", "r²SCAN+rVV10 elastic constants in VASP, 6 runs (97 atoms): 476 to 868 s each on 16 vCPUs (AMD EPYC, Intel Xeon).", "HSE06 levels in VASP, 4 runs (97 atoms): 97 to 128 s each on 16 vCPUs (AMD EPYC).", "r²SCAN optical spectrum in VASP, 4 runs (97 atoms): 297 to 627 s each on 16 vCPUs (AMD EPYC, Intel Xeon).", "melt and quench on the learned potential PET-MAD-S 1.6 (with VASP's single points, to correct its pressure), 3 runs (97 atoms): 6,417 to 6,493 s each on 4 vCPUs (AMD EPYC).", "r²SCAN response to a field in VASP (again, by damped steps, as the Born charges had missed their sum rule), 2 runs (97 atoms): 1,303 to 1,658 s each on 16 vCPUs (AMD EPYC)."]}